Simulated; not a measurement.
{"formula": "Cs2RhCl2F4", "space_group": "I4/mmm", "property": "orbital make-up of the electronic states", "method": {"name": "r²SCAN, with Löwdin's projections of the states", "program": "our DFT code", "known_error": "In our tests on 61 crystals, our DFT code and VASP agreed within 0.05 eV on a centre and 1 point on a share nine times in ten, but another choice of orbitals often changes a share by 10 to 60% of itself, and typically moves a centre by 0.1 eV, or by 0.3 for an early metal's d and 0.7 for a metal's p."}, "notes": ["Our DFT code projects the states on free atoms' orbitals, made orthogonal by Löwdin's method, and our own script averages over energy, so counts and shares are approximate.", "A shell's centre is the mean energy of the middle 80% of its filled states, over all its element's atoms, and its marks are the means around their 10% and 90% points. Its count includes its share of the bonds, so a formally empty shell has one too.", "What a shell has below the lowest energy that is counted, as in the 2s bands of N, O and F, is left out, so its count can be short.", "Energies are from the valence-band top, and states are counted down to −12 eV, or −17 for Cs 5p. A shell may have gaps between its marks, so its centre is a mean and needn't be a level. Weight in a distant band can pull a mark far out, and the centre too.", "The shares of the highest filled and the lowest empty state are means over any states that are degenerate with them. Those within 0.3 eV can differ, since a flatter band nearby can outweigh that state.", "The rest of the states lies in shells that aren't named, such as most elements' outer s, or in no orbital, as between the atoms. Most metals' empty p shells aren't projected on, so their neighbours' counts and shares take in part of that weight.", "The empty d shell of Cs isn't projected on, so the other atoms' shares take in part of that weight.", "These states are calculated without spin–orbit coupling, which would split Cs 5p.", "The remaining notes are on the crystal's structure and ground state.", "r²SCAN can choose the wrong magnetic order, or give one to a crystal that really has none."], "caution": "The crystal's structure or ground state is in some doubt; see the notes after the results.", "structure": {"cell": {"a": 7.018, "c": 8.477}, "sites": [["Cs", "4d", 0, 0.5, 0.25], ["Rh", "2a", 0, 0, 0], ["Cl", "4e", 0, 0, 0.276], ["F", "8h", 0.1927, 0.1927, 0]], "relaxed_in": "r²SCAN", "starting_structure": "a calculated one from the Alexandria database"}, "values": {"filled_shells": {"Cs 5p": {"electrons_per_atom": 6.0, "centre_eV": -6.33, "lower_mark_eV": -6.7, "upper_mark_eV": -5.5}, "Rh 4d": {"electrons_per_atom": 6.8, "centre_eV": -3.25, "lower_mark_eV": -6.2, "upper_mark_eV": -0.2}, "Cl 3p": {"electrons_per_atom": 5.5, "centre_eV": -1.63, "lower_mark_eV": -4.0, "upper_mark_eV": -0.5}, "F 2p": {"electrons_per_atom": 5.6, "centre_eV": -3.72, "lower_mark_eV": -5.8, "upper_mark_eV": -1.8}}, "shares_within_0.3_eV_of_the_valence_band_top_percent": {"Rh 4d": 49, "Cl 3p": 36, "F 2p": 13, "the rest": 2}, "shares_within_0.3_eV_of_the_conduction_band_bottom_percent": {"Rh 4d": 68, "F 2p": 30, "the rest": 2}, "shares_of_the_highest_filled_state_percent": {"Rh 4d": 46, "Cl 3p": 40, "F 2p": 13, "the rest": 1}, "shares_of_the_lowest_empty_state_percent": {"Rh 4d": 69, "F 2p": 28, "the rest": 3}, "other_spins_edge_below_the_valence_band_top_eV": 0.21, "other_spins_edge_above_the_conduction_band_bottom_eV": 1.5, "top_and_bottom_have_opposite_spins": false}, "ground_state": {"method": "r²SCAN", "program": "our DFT code", "energy_above_hull_meV_per_atom": 7, "magnetic_order": "ferromagnetic", "kind_of_order_is_decided_in_this_method": false}, "notes_on_the_results": {"notes": ["The highest energy at which Cs 5p holds most of the states is −5.98 eV, and the next band begins 0.10 eV above that.", "The remaining notes are on the crystal's structure and ground state.", "The magnetic order is undecided, since the lowest states are too close to rank with confidence.", "The gap depends on the order: in r²SCAN and on the same k-points, another state, with opposed spins and no net moment, has a gap that is 0.09 eV wider.", "Without a U, the gap in r²SCAN of a compound with moments on an open d shell can be several times too narrow.", "The ground state leaves out spin–orbit coupling, which is strong on Rh, and can change or remove the moments, and with them the order and any gap."]}, "run_times": {"this_property": ["Our DFT code, r²SCAN single point with density of states (9 atoms, 6×6×6 k-mesh, 11×11×11 k-mesh for the density of states, spin-polarised): 22 s on 16 vCPUs (Intel Xeon)."]}}